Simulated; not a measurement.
{"series": "F on the dangling bonds in a stack of SiO₂ on Si(111)", "what_changes": "the site", "about": "These values are gathered from the members' own records, and the series may have further members that aren't given here. A pair of members is compared in the methods that have both. The methods disagree on it if two put it in opposite orders, each by more than any stated margin, and it's otherwise too close to tell if one is within that margin. Signs are counted likewise. A percentage is null where the mean size is within the margin. Agreement between methods doesn't show that they're right.", "quantities": [{"quantity": "the binding energy against the free atoms or radicals, in eV, with the Fermi level at mid-gap in Si", "methods_and_checks": ["Plane-wave PAW DFT, with waves that fade out about a cutoff of 510 eV and end at 561, the one k-point (¼, ¼, ¼) and 0.01 eV of Gaussian smearing. The meta-GGA r²SCAN and the screened hybrid HSE06 each relaxed all the atoms, at a fixed lattice. The learned potential PET-MAD proposed the forms. Each defect is in its lowest held charge, and a group such as OH is whole unless a note says otherwise. A layer's band edges are calculated apart, in the same functional on a k-mesh, and lined up by the potential at its inner atoms. They are the bulk material's, and lack a thin layer's confinement, though a monolayer's are those of the lone sheet. A crystal's have r²SCAN's shift from spin–orbit coupling, which nothing else has, and a glass's lie in the tails of its bands. Against 10 measured activation energies of H₂'s reaction with dangling bonds and of the H's loss, with zero-point terms, HSE06 was 0.35 eV off on average (16% of their size). That missed our marks, but beat predicting no change between like cases. The others' mean misses were: HISS 0.36 eV (17%), r²SCAN 0.39 eV (18%). At the Si and Ge of a channel, its barriers counted from H₂ in the gas were on average 0.33 eV too low (21%), and its energies to free an H atom 0.48 eV too high (18%). Some of the measured barriers count from H₂ dissolved in the oxide, which could move that first error by 0.1 eV (6%) either way. Those are all in Si, SiGe, SiC or SiO₂, and no other material's, passivant's or step's energy was checked. r²SCAN's anharmonic X–H stretches were on average 2.6% from 12 measured ones, some of them on free surfaces. That failed our check, as it did no better between like cases than predicting no change. Against 10 measured levels of dangling bonds at Si and SiC under SiO₂, HSE06 was 0.58 eV off on average (28% of the gap). That failed our check, as it did no better between like cases than predicting no change. On Si its +1/0 levels were on average 0.31 eV too low (28%), and its 0/−1 levels 0.13 eV too high (12%). On SiC those of a C adatom over a second-layer C, which may not be the measured centre, were 2.01 eV too high (62%). Against 46 measured levels of main-group defects in bulk crystals, placed in the middle of such stacks' channels, HSE06 gave a value for 43, and was 0.13 eV off on average (7% of the gap). That missed our marks, but beat predicting no change between like cases. Against 24 measured levels of transition metals placed likewise, HSE06 was 0.18 eV off on average (13% of the gap). That passed our check. Against 9 measured levels in insulators, which are less surely assigned, HSE06 gave a value for 7, and was 0.54 eV off on average (8% of the insulator's calculated gap), mostly too low. That missed our marks, but beat predicting no change between like cases. Against 36 measured valence offsets at insulators, HSE06 was 0.73 eV off on average (36% of their size), mostly too low. That missed our marks, but beat predicting no change between like cases. HSE06's isotropic hyperfine couplings were a median of 22% from 9 measured ones. That missed our marks, but beat predicting no change between like cases. For SiO₂ on Si(111), the HSE06 barrier for holes from Si into amorphous SiO₂, as a mean over its interfaces, is 0.90 eV (20%) under the median of 4 laboratories' measurements. For SiO₂ on Si(111), the HSE06 barrier for electrons from the valence edge of Si into amorphous SiO₂, as a mean over its interfaces, is 0.34 eV (8%) under the median of 2 laboratories' measurements."], "members": [{"member": "a dangling bond on Si, backed by three O, at H151, 4.8 Å into the amorphous SiO₂ from interface 2, Si(111) under SiO₂", "note": "The stack was built round an H atom at this site, so a larger passivant may have less room than one that was there as the insulator grew.", "HSE06": 6.95, "HISS": 7.1, "r²SCAN": 7.11}, {"member": "a dangling bond on Si, backed by two O and one Si, at H147, 1.4 Å into the amorphous SiO₂ from interface 1, Si(111) under SiO₂", "note": "At mid-gap HSE06 has the charge +1 when bare, and 0 with the passivant. The stack was built round an H atom at this site, so a larger passivant may have less room than one that was there as the insulator grew.", "HSE06": 6.52, "HISS": 6.65, "r²SCAN": 6.76}], "agreement": {"margin": 0.05, "all methods": {"on_each_member's_sign": {"agree": 2, "disagree": 0}, "on_each_pair's_order": {"agree": 1, "disagree": 0}}, "HISS against HSE06": {"on_each_member's_sign": {"agree": 2, "disagree": 0}, "on_each_pair's_order": {"agree": 1, "disagree": 0}, "mean_difference": 0.14, "mean_absolute_difference_as_percent_of_the_mean_size": 2.1, "mean_absolute_difference_in_changes_between_members_as_percent_of_their_mean_size": 4.7}, "r²SCAN against HSE06": {"on_each_member's_sign": {"agree": 2, "disagree": 0}, "on_each_pair's_order": {"agree": 1, "disagree": 0}, "mean_difference": 0.2, "mean_absolute_difference_as_percent_of_the_mean_size": 3.0, "mean_absolute_difference_in_changes_between_members_as_percent_of_their_mean_size": 18.6}}}, {"quantity": "the energy that passivation takes up, in eV, with atoms exchanged with their elements and the Fermi level at mid-gap in Si", "methods_and_checks": ["Plane-wave PAW DFT, with waves that fade out about a cutoff of 510 eV and end at 561, the one k-point (¼, ¼, ¼) and 0.01 eV of Gaussian smearing. The meta-GGA r²SCAN and the screened hybrid HSE06 each relaxed all the atoms, at a fixed lattice. The learned potential PET-MAD proposed the forms. Each defect is in its lowest held charge, and a group such as OH is whole unless a note says otherwise. A layer's band edges are calculated apart, in the same functional on a k-mesh, and lined up by the potential at its inner atoms. They are the bulk material's, and lack a thin layer's confinement, though a monolayer's are those of the lone sheet. A crystal's have r²SCAN's shift from spin–orbit coupling, which nothing else has, and a glass's lie in the tails of its bands. Against 10 measured activation energies of H₂'s reaction with dangling bonds and of the H's loss, with zero-point terms, HSE06 was 0.35 eV off on average (16% of their size). That missed our marks, but beat predicting no change between like cases. The others' mean misses were: HISS 0.36 eV (17%), r²SCAN 0.39 eV (18%). At the Si and Ge of a channel, its barriers counted from H₂ in the gas were on average 0.33 eV too low (21%), and its energies to free an H atom 0.48 eV too high (18%). Some of the measured barriers count from H₂ dissolved in the oxide, which could move that first error by 0.1 eV (6%) either way. Those are all in Si, SiGe, SiC or SiO₂, and no other material's, passivant's or step's energy was checked. r²SCAN's anharmonic X–H stretches were on average 2.6% from 12 measured ones, some of them on free surfaces. That failed our check, as it did no better between like cases than predicting no change. Against 10 measured levels of dangling bonds at Si and SiC under SiO₂, HSE06 was 0.58 eV off on average (28% of the gap). That failed our check, as it did no better between like cases than predicting no change. On Si its +1/0 levels were on average 0.31 eV too low (28%), and its 0/−1 levels 0.13 eV too high (12%). On SiC those of a C adatom over a second-layer C, which may not be the measured centre, were 2.01 eV too high (62%). Against 46 measured levels of main-group defects in bulk crystals, placed in the middle of such stacks' channels, HSE06 gave a value for 43, and was 0.13 eV off on average (7% of the gap). That missed our marks, but beat predicting no change between like cases. Against 24 measured levels of transition metals placed likewise, HSE06 was 0.18 eV off on average (13% of the gap). That passed our check. Against 9 measured levels in insulators, which are less surely assigned, HSE06 gave a value for 7, and was 0.54 eV off on average (8% of the insulator's calculated gap), mostly too low. That missed our marks, but beat predicting no change between like cases. Against 36 measured valence offsets at insulators, HSE06 was 0.73 eV off on average (36% of their size), mostly too low. That missed our marks, but beat predicting no change between like cases. HSE06's isotropic hyperfine couplings were a median of 22% from 9 measured ones. That missed our marks, but beat predicting no change between like cases. For SiO₂ on Si(111), the HSE06 barrier for holes from Si into amorphous SiO₂, as a mean over its interfaces, is 0.90 eV (20%) under the median of 4 laboratories' measurements. For SiO₂ on Si(111), the HSE06 barrier for electrons from the valence edge of Si into amorphous SiO₂, as a mean over its interfaces, is 0.34 eV (8%) under the median of 2 laboratories' measurements."], "members": [{"member": "a dangling bond on Si, backed by three O, at H151, 4.8 Å into the amorphous SiO₂ from interface 2, Si(111) under SiO₂", "note": "The stack was built round an H atom at this site, so a larger passivant may have less room than one that was there as the insulator grew.", "HSE06": -6.18, "HISS": -6.45, "r²SCAN": -6.26}, {"member": "a dangling bond on Si, backed by two O and one Si, at H147, 1.4 Å into the amorphous SiO₂ from interface 1, Si(111) under SiO₂", "note": "At mid-gap HSE06 has the charge +1 when bare, and 0 with the passivant. The stack was built round an H atom at this site, so a larger passivant may have less room than one that was there as the insulator grew.", "HSE06": -5.75, "HISS": -6.0, "r²SCAN": -5.9}], "agreement": {"margin": 0.05, "all methods": {"on_each_member's_sign": {"agree": 2, "disagree": 0}, "on_each_pair's_order": {"agree": 1, "disagree": 0}}, "HISS against HSE06": {"on_each_member's_sign": {"agree": 2, "disagree": 0}, "on_each_pair's_order": {"agree": 1, "disagree": 0}, "mean_difference": -0.26, "mean_absolute_difference_as_percent_of_the_mean_size": 4.4, "mean_absolute_difference_in_changes_between_members_as_percent_of_their_mean_size": 4.7}, "r²SCAN against HSE06": {"on_each_member's_sign": {"agree": 2, "disagree": 0}, "on_each_pair's_order": {"agree": 1, "disagree": 0}, "mean_difference": -0.115, "mean_absolute_difference_as_percent_of_the_mean_size": 1.9, "mean_absolute_difference_in_changes_between_members_as_percent_of_their_mean_size": 16.3}}}]}